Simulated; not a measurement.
{"series": "A free film of tetragonal (P4₂/nmc) Hf0.5Zr0.5O2 with (101) faces, 6 layers of cations thick, at its crystal's own lattice, with both faces ended alike, doped with 1 × (2 La for Hf and 1 O vacancy) in the cell", "what_changes": "the ending", "about": "These values are gathered from the members' own records, and the series may have further members that aren't given here. A pair of members is compared in the methods that have both. The methods disagree on it if two put it in opposite orders, each by more than any stated margin, and it's otherwise too close to tell if one is within that margin. Signs are counted likewise. A percentage is null where the mean size is within the margin. Agreement between methods doesn't show that they're right.", "quantities": [{"quantity": "the segregation energy from the second to the top layer, in eV for each atom of the first-named dopant", "methods_and_checks": ["Single points, in VASP unless another code is named, on r²SCAN+rVV10 structures that the learned potential PET-MAD searched, at 0 K with static nuclei. One-shot HSE06 is HSE06's energy and levels on r²SCAN+rVV10's orbitals, without self-consistency. Each member is in the lowest form that was found to keep its phase and its dopants' depth, and their sites in those needn't be alike. r²SCAN+rVV10's segregation energies, against 4 estimated from annealed surfaces (Y in ZrO2 and Al2O3, Ca in MgO and Mg in Al2O3): 143% off on average (our mark is 50%), and 3 are too large in size; 4 of 4 have the right sign. This missed our marks. Their trends across dopants, and the solution energies, are unchecked. A search with twice the effort, from another seed, found a lower form, by over 0.05 eV a cell, in 3 of 35 of the dopants' depths that keep their phase. The largest gain was 1.05 eV a cell, or 70% of their mean solution energy."], "members": [{"member": "bare", "note": "The film leaves its phase with the dopants in the middle, so no value here counts from that. The undoped film may have such a lower form too, whether or not its own record has found one, so this doesn't show that the dopants cause it.", "r²SCAN+rVV10": -0.72, "r²SCAN": -0.69, "PBEsol": -0.614, "LDA": -0.667, "one-shot HSE06": -0.689}, {"member": "2 × (H2O taken up) on each face", "note": "Its record lists doubts. With the dopants in the middle, a lower form only narrowly fails our mark for keeping the phase, so no value here counts from there.", "r²SCAN+rVV10": -0.478, "r²SCAN": -0.441, "PBEsol": -0.349, "LDA": -0.366, "one-shot HSE06": -0.427}], "agreement": {"margin": 0.03, "all methods": {"on_each_member's_sign": {"agree": 2, "disagree": 0}, "on_each_pair's_order": {"agree": 1, "disagree": 0}}, "r²SCAN against r²SCAN+rVV10": {"on_each_member's_sign": {"agree": 2, "disagree": 0}, "on_each_pair's_order": {"agree": 1, "disagree": 0}, "mean_difference": 0.0335, "mean_absolute_difference_as_percent_of_the_mean_size": 5.6, "mean_absolute_difference_in_changes_between_members_as_percent_of_their_mean_size": 2.9}, "PBEsol against r²SCAN+rVV10": {"on_each_member's_sign": {"agree": 2, "disagree": 0}, "on_each_pair's_order": {"agree": 1, "disagree": 0}, "mean_difference": 0.117, "mean_absolute_difference_as_percent_of_the_mean_size": 19.6, "mean_absolute_difference_in_changes_between_members_as_percent_of_their_mean_size": 9.5}, "LDA against r²SCAN+rVV10": {"on_each_member's_sign": {"agree": 2, "disagree": 0}, "on_each_pair's_order": {"agree": 1, "disagree": 0}, "mean_difference": 0.0825, "mean_absolute_difference_as_percent_of_the_mean_size": 13.8, "mean_absolute_difference_in_changes_between_members_as_percent_of_their_mean_size": 24.4}, "one-shot HSE06 against r²SCAN+rVV10": {"on_each_member's_sign": {"agree": 2, "disagree": 0}, "on_each_pair's_order": {"agree": 1, "disagree": 0}, "mean_difference": 0.041, "mean_absolute_difference_as_percent_of_the_mean_size": 6.8, "mean_absolute_difference_in_changes_between_members_as_percent_of_their_mean_size": 8.3}}}, {"quantity": "the solution energy in the top layer, against the dopants' and the host's own compounds, in eV for each atom of the first-named dopant", "methods_and_checks": ["Single points, in VASP unless another code is named, on r²SCAN+rVV10 structures that the learned potential PET-MAD searched, at 0 K with static nuclei. One-shot HSE06 is HSE06's energy and levels on r²SCAN+rVV10's orbitals, without self-consistency. Each member is in the lowest form that was found to keep its phase and its dopants' depth, and their sites in those needn't be alike. r²SCAN+rVV10's segregation energies, against 4 estimated from annealed surfaces (Y in ZrO2 and Al2O3, Ca in MgO and Mg in Al2O3): 143% off on average (our mark is 50%), and 3 are too large in size; 4 of 4 have the right sign. This missed our marks. Their trends across dopants, and the solution energies, are unchecked. A search with twice the effort, from another seed, found a lower form, by over 0.05 eV a cell, in 3 of 35 of the dopants' depths that keep their phase. The largest gain was 1.05 eV a cell, or 70% of their mean solution energy."], "members": [{"member": "bare", "note": "The film leaves its phase with the dopants in the middle, so no value here counts from that. The undoped film may have such a lower form too, whether or not its own record has found one, so this doesn't show that the dopants cause it.", "r²SCAN+rVV10": -1.101, "r²SCAN": -1.107, "PBEsol": -1.106, "LDA": -1.195, "one-shot HSE06": -1.194}, {"member": "2 × (H2O taken up) on each face", "note": "Its record lists doubts. With the dopants in the middle, a lower form only narrowly fails our mark for keeping the phase, so no value here counts from there.", "r²SCAN+rVV10": -0.644, "r²SCAN": -0.625, "PBEsol": -0.629, "LDA": -0.709, "one-shot HSE06": -0.699}], "agreement": {"margin": 0.03, "all methods": {"on_each_member's_sign": {"agree": 2, "disagree": 0}, "on_each_pair's_order": {"agree": 1, "disagree": 0}}, "r²SCAN against r²SCAN+rVV10": {"on_each_member's_sign": {"agree": 2, "disagree": 0}, "on_each_pair's_order": {"agree": 1, "disagree": 0}, "mean_difference": 0.0065, "mean_absolute_difference_as_percent_of_the_mean_size": 1.4, "mean_absolute_difference_in_changes_between_members_as_percent_of_their_mean_size": 5.5}, "PBEsol against r²SCAN+rVV10": {"on_each_member's_sign": {"agree": 2, "disagree": 0}, "on_each_pair's_order": {"agree": 1, "disagree": 0}, "mean_difference": 0.005, "mean_absolute_difference_as_percent_of_the_mean_size": 1.1, "mean_absolute_difference_in_changes_between_members_as_percent_of_their_mean_size": 4.4}, "LDA against r²SCAN+rVV10": {"on_each_member's_sign": {"agree": 2, "disagree": 0}, "on_each_pair's_order": {"agree": 1, "disagree": 0}, "mean_difference": -0.0795, "mean_absolute_difference_as_percent_of_the_mean_size": 9.1, "mean_absolute_difference_in_changes_between_members_as_percent_of_their_mean_size": 6.3}, "one-shot HSE06 against r²SCAN+rVV10": {"on_each_member's_sign": {"agree": 2, "disagree": 0}, "on_each_pair's_order": {"agree": 1, "disagree": 0}, "mean_difference": -0.074, "mean_absolute_difference_as_percent_of_the_mean_size": 8.5, "mean_absolute_difference_in_changes_between_members_as_percent_of_their_mean_size": 8.3}}}, {"quantity": "the change in the top's vacuum level over the bottom's, with the dopants in the top layer, in eV", "methods_and_checks": [{"for": ["bare"], "about": "Single points, in VASP unless another code is named, on r²SCAN+rVV10 structures that the learned potential PET-MAD searched, at 0 K with static nuclei. One-shot HSE06 is HSE06's energy and levels on r²SCAN+rVV10's orbitals, without self-consistency. Each member is in the lowest form that was found to keep its phase and its dopants' depth, and their sites in those needn't be alike. It hasn't been checked against measurements. A search with twice the effort, from another seed, found a lower form, by over 0.05 eV a cell, in 3 of 35 of the dopants' depths that keep their phase. The largest gain was 1.05 eV a cell, or 70% of their mean solution energy. A doped film often has several nearly tied forms, and which is lowest can change the vacuum's step by 1 eV, or as much as its whole size."}, {"for": ["2 × (H2O taken up) on each face"], "about": "Single points, in VASP unless another code is named, on r²SCAN+rVV10 structures that the learned potential PET-MAD searched, at 0 K with static nuclei. One-shot HSE06 is HSE06's energy and levels on r²SCAN+rVV10's orbitals, without self-consistency. Each member is in the lowest form that was found to keep its phase and its dopants' depth, and their sites in those needn't be alike. It hasn't been checked against measurements. A search with twice the effort, from another seed, found a lower form, by over 0.05 eV a cell, in 3 of 35 of the dopants' depths that keep their phase. The largest gain was 1.05 eV a cell, or 70% of their mean solution energy. With hydrogen on the faces, the levels depend on which of several nearly tied arrangements is lowest. In 33 of our first 94 watered films with several forms, those within 0.1 eV of each other differed by over 0.5 eV in the vacuum's step, and by up to 1.9 eV, or 30% of an ionisation energy. A doped film often has several nearly tied forms, and which is lowest can change the vacuum's step by 1 eV, or as much as its whole size."}], "members": [{"member": "bare", "note": "The film leaves its phase with the dopants in the middle, so no value here counts from that. The undoped film may have such a lower form too, whether or not its own record has found one, so this doesn't show that the dopants cause it.", "r²SCAN+rVV10": -0.44, "r²SCAN": -0.44, "PBEsol": -0.44, "LDA": -0.46}, {"member": "2 × (H2O taken up) on each face", "note": "Its record lists doubts. With the dopants in the middle, a lower form only narrowly fails our mark for keeping the phase, so no value here counts from there.", "r²SCAN+rVV10": -0.92, "r²SCAN": -0.93, "PBEsol": -0.87, "LDA": -0.86}], "agreement": {"margin": 0.05, "all methods": {"on_each_member's_sign": {"agree": 2, "disagree": 0}, "on_each_pair's_order": {"agree": 1, "disagree": 0}}, "r²SCAN against r²SCAN+rVV10": {"on_each_member's_sign": {"agree": 2, "disagree": 0}, "on_each_pair's_order": {"agree": 1, "disagree": 0}, "mean_difference": -0.005, "mean_absolute_difference_as_percent_of_the_mean_size": 0.7, "mean_absolute_difference_in_changes_between_members_as_percent_of_their_mean_size": 2.1}, "PBEsol against r²SCAN+rVV10": {"on_each_member's_sign": {"agree": 2, "disagree": 0}, "on_each_pair's_order": {"agree": 1, "disagree": 0}, "mean_difference": 0.025, "mean_absolute_difference_as_percent_of_the_mean_size": 3.7, "mean_absolute_difference_in_changes_between_members_as_percent_of_their_mean_size": 10.4}, "LDA against r²SCAN+rVV10": {"on_each_member's_sign": {"agree": 2, "disagree": 0}, "on_each_pair's_order": {"agree": 1, "disagree": 0}, "mean_difference": 0.02, "mean_absolute_difference_as_percent_of_the_mean_size": 5.9, "mean_absolute_difference_in_changes_between_members_as_percent_of_their_mean_size": 16.7}}}]}